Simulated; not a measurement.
{"formula": "VO2", "space_group": "I4/m", "property": "magnetic ground state among collinear orders", "method": {"name": "r²SCAN+U (U = 1 eV on V)", "program": "dft", "known_error": "On oxides and halides with a U in our tests, it told rightly whether a magnet has a net moment or is an antiferromagnet in 158 of 184, missed measured ordered moments by 0.3 μB on average, and gave an order to 10 of 11 that really have none. Its competing phases and elements may have used one too. Put on one zero, their energies agreed within 0.13 meV per atom in nine of ten, but about one magnetic run in fifty ended in another state."}, "notes": ["The moments are spins alone, and a site's is that within a sphere whose radius is about 0.4 of its atom's shortest bond.", "A label such as O1 counts that element's sites, in the structure's order.", "A U can give moments to a compound with one d electron that really has none, as it does the metal SrVO₃, and VO₂, whose ions really pair."], "caution": "Some of these results are doubtful; see the notes after them.", "values": {"magnetic_order": "ferromagnetic", "kind_of_order_is_decided_in_this_method": true, "net_moment_μB_per_formula_unit": 1.0, "magnetisation_T": 0.32, "site_moments_μB": {"V": 0.8, "O1": -0.06, "O2": -0.04}, "list_of_orders": [{"order": "parallel spins", "energy_meV_per_magnetic_atom": 0}, {"order": "spins opposed in all of the V–V pairs at 2.92 Å and none at 3.48 Å", "energy_meV_per_magnetic_atom": 7.9}, {"order": "spins opposed in none of the V–V pairs at 2.92 Å and half at 3.48 Å", "energy_meV_per_magnetic_atom": 9.1}, {"order": "spins opposed in 1/4 of the V–V pairs at 2.92 Å and 1/4 at 3.48 Å", "energy_meV_per_magnetic_atom": 13.3}]}, "structure": {"cell": {"a": 9.791, "c": 3.011}, "sites": [["V", "8h", 0.1509, 0.3306, 0], ["O", "8h", 0.1591, 0.7923, 0], ["O", "8h", 0.1665, 0.5294, 0]], "relaxed_in": "r²SCAN+U (U = 1 eV on V)", "starting_structure": "a calculated one from the Alexandria database"}, "ground_state": {"method": "r²SCAN+U", "program": "dft", "energy_above_hull_meV_per_atom": 60}, "notes_on_the_results": {"notes": ["By their coarse meshes of k-points, the list's energies can be several meV off.", "The crystal lies 60 meV per atom above another structure of this formula, one from our own calculations in space group P2_1/c.", "Another structure of this formula, a measured one (COD 3000344) in space group P2_1/c, lies 51 meV per atom below the crystal.", "This is the lowest state found from 11 collinear starts. The list's distances and energies, per V, are from rougher runs with fewer k-points, on the structure relaxed from parallel spins. With the full k-points, and relaxed only where that promised a gain, the best other state lies 7.9 meV per V higher. The gap depends on the magnetic order: on the k-points of the final runs in r²SCAN+U, an order with opposed spins at +7.9 meV per V has a gap about 0.4 eV wider than the given order's. The list leaves out further states, from +17.1 up.", "The electrons with a U may settle in several states, and this is the lowest that a search found in this cell."]}}